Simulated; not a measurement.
{"formula": "C6H7NO2S", "space_group": "Pc", "property": "point defect", "of": {"defect": "H vacancy", "site": ["H", "2a", 0.9294, 0.1362, 0.5303]}, "method": {"name": "HSE06 supercell at one k-point, with the atoms held where r²SCAN+rVV10 left them after a search in PBEsol, and corrected for its size", "program": "VASP 6.6.1, with our DFT code for the band gap and the permittivities, and pydefect 0.10.1 for the correction"}, "notes": ["The remaining notes are on the crystal's structure and ground state.", "In a crystal of molecules, the gap in r²SCAN+rVV10 was typically 35 to 45% narrower than by G₀W₀ in our tests."], "caution": "Some of these results are doubtful; see the notes after them.", "values": {"host_band_gap_eV": 4.92, "stable_charges": [1, 0, -1], "transition_levels": [{"charges": "+1/0", "above_valence_band_eV": 0.07, "below_conduction_band_eV": 4.85}, {"charges": "0/-1", "above_valence_band_eV": 3.6, "below_conduction_band_eV": 1.33}]}, "structure": {"cell": {"a": 8.065, "b": 4.902, "c": 8.644, "beta": 108.08}, "sites": [["C", "2a", 0, 0.0329, 0], ["C", "2a", 0.0053, 0.4161, 0.8229], ["C", "2a", 0.1729, 0.0831, 0.0884], ["C", "2a", 0.1783, 0.4634, 0.9124], ["C", "2a", 0.2614, 0.2991, 0.0449], ["C", "2a", 0.918, 0.2006, 0.8684], ["H", "2a", 0.2486, 0.3701, 0.379], ["H", "2a", 0.2391, 0.0484, 0.6898], ["H", "2a", 0.3959, 0.3391, 0.1143], ["H", "2a", 0.5999, 0.4838, 0.8774], ["H", "2a", 0.5978, 0.1863, 0.974], ["H", "2a", 0.9294, 0.1362, 0.5303], ["H", "2a", 0.9385, 0.4559, 0.2203], ["O", "2a", 0.6532, 0.275, 0.607], ["O", "2a", 0.6674, 0.152, 0.2632], ["N", "2a", 0.5797, 0.2784, 0.8643], ["S", "2a", 0.6962, 0.1388, 0.7622]], "relaxed_in": "r²SCAN+rVV10", "starting_structure": "a measured one from the Crystallography Open Database"}, "ground_state": {"method": "r²SCAN+rVV10", "program": "our DFT code", "energy_above_hull_meV_per_atom": 222, "magnetic_order": "none"}, "notes_on_the_results": {"notes": ["Charges from +3 to −1 were calculated, in a supercell of 68 atoms whose images lie 9.4 Å apart. There, at one mean-value k-point, away from Γ, VASP relaxed ten defect structures with PBEsol, and then, with r²SCAN+rVV10, the best at each charge that the defect held. A relaxation stops, often at its first step in the second functional, once it is predicted to gain under 4 meV more in the first or 8 meV in the second, and that gain is counted. One that runs out of steps may have up to 50 meV left. The size correction (after Kumagai and Oba) uses a static permittivity of 3.2 to 4.6 by axis. Of two sites it is on the one that is lowest at a charge of +1, by 0.57 eV in PBEsol. Its other charges were started only there, and on another site its levels may differ. Of the seven sites that H has, only three were calculated.", "VASP then ran HSE06 on three of the defect's structures and on the perfect cell, with the atoms held. Those are the states that were stable in r²SCAN or might become so, and the hybrid hasn't tested any other charge. The valence-band top is the perfect cell's highest level, moved by r²SCAN's step from its k-point to the true top, and the gap of 4.9 eV is HSE06's by our DFT code.", "As the Fermi level rises through the gap, the defect's charge goes from +1 to 0, then −1. (+1/0) lies 0.07 eV above the valence-band top and 4.85 eV below the conduction-band bottom. (0/−1) lies 3.60 eV above the valence-band top and 1.33 eV below the conduction-band bottom.", "Counting from the valence-band top, the study from r²SCAN+rVV10's energies, in the same gap, has (+1/0) at 0.09 eV; (0/−1) at 3.59 eV.", "At a charge of +1, its nearest C (at first 1.08 Å away) moves about 0.3 Å outwards. At a charge of 0, with one unpaired electron and 74% of the atoms' spin on one C, its nearest C (at first 1.08 Å away) moves about 0.05 Å outwards. At a charge of −1, its nearest C (at first 1.08 Å away) moves by under 0.05 Å on average.", "It didn't settle on every site, so a lower one may have been missed.", "The level (+1/0) lies so near the valence-band top that the charge +1 may not be stable. In the study in r²SCAN, the last hole at a charge of +1 is bound hardly more deeply, if at all, than one that traps itself in the perfect crystal, which gains 0.33 eV with its self-interaction avoided. So it may belong or pass to the host, and that charge may not be stable. HSE06 often makes so wide a gap too narrow, by a few tenths of an eV or, in the widest, by over 2 eV, so levels may lie further from one edge or both than is given, and one just inside the true gap may be missed.", "The remaining notes are on the crystal's structure and ground state.", "The crystal's relaxation moved far from the starting structure.", "Its volume ends 8% smaller and its cell's b ends 11% shorter than in the measured structure from which it began. The calculation leaves out thermal and zero-point expansion.", "Another structure of this formula, a measured one (COD 2018597) in space group P2_1/c, made of separate C₆H₇O₂NS molecules whose atoms are bonded differently, lies 58 meV per atom below the crystal."], "on_the_method": {"known_error": "This sort of defect wasn't checked systematically, but donors' levels deeper than 0.1 eV were 0.3 eV from measured ones on average, and anion vacancies' 0.5 eV."}}, "run_times": {"this_property": ["Our DFT code, r²SCAN single point (34 atoms, 32 k-points): 18 s on 4 vCPUs (Intel Xeon).", "Our DFT code, r²SCAN single point (34 atoms, 120 k-points): 14 s on 16 vCPUs (Intel Xeon).", "Our DFT code, r²SCAN single point with band energies, 4 runs (34 atoms): from 10 s (54 k-points, bands at 4 k-points) to 28 s (32 k-points, bands at 90 k-points) on 16 vCPUs (Intel Xeon), summing to 68 s.", "Our DFT code, HSE06 single point with band energies (34 atoms, 16 k-points, bands at 3 k-points): 93 s on 16 vCPUs (Intel Xeon).", "Our DFT code, r²SCAN DFPT Γ-point phonons, permittivity and Born charges with their ground state (34 atoms, 32 k-points, further k-points of its own for the field's response): 2.0 min on 16 vCPUs (Intel Xeon).", "pydefect, finite-size charge corrections, 10 runs: 2 to 3 s each on 4 vCPUs, summing to 21 s.", "Its runs, timed or not, include those on the perfect crystal, and the semilocal search for the defect's structures."]}}